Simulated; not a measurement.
{"formula": "Yb5CuSn3", "space_group": "P6_3/mcm", "property": "magnetic ground state among collinear orders", "method": {"name": "r²SCAN", "program": "dft", "known_error": "On compounds of Ce, Yb and the actinides in our tests, it told rightly whether a magnet has a net moment or is an antiferromagnet in 29 of 41, and gave moments to 30 of 43 that have no magnetic order. Its competing phases and elements may have used any of our builds. Put on one zero, their energies agreed within 0.13 meV per atom in nine of ten, but about one magnetic run in fifty ended in another state."}, "notes": ["The moments are spins alone, and a site's is that within a sphere whose radius is about 0.4 of its atom's shortest bond.", "A label such as Yb1 counts that element's sites, in the structure's order.", "The values with spin–orbit coupling rest on a further run, with no atom moved and the spins started along c. All the others leave it out.", "r²SCAN binds trivalent Yb too weakly, by about 0.6 eV for each Yb atom beyond its usual error, and divalent YbCl₂ by 0.4, in our tests against measurement. It also puts Yb's filled 4f levels too high, which narrows the gap of a compound of divalent Yb or closes it."], "caution": "Some of these results are doubtful; see the notes after them.", "values": {"magnetic_order": "antiferromagnetic", "kind_of_order_is_decided_in_this_method": false, "net_moment_μB_per_formula_unit": 0.0, "site_moments_μB": {"Yb1": [0.18, -0.18], "Yb2": [0.29, -0.29]}, "with_spin_orbit": {"sizes_of_spin_moments_μB": {"Yb": 0.18}}, "without_it_on_the_same_k_points": {"sizes_of_spin_moments_μB": {"Yb": 0.26}}, "list_of_orders": [{"order": "the ground state's order (spins opposed in half of the Yb1–Yb1 pairs at 3.32 Å, 3/4 of the Yb1–Yb2 pairs at 3.83 Å and 5/9 of the Yb2–Yb2 pairs at 4.07 Å)", "energy_meV_per_magnetic_atom": -2.6}, {"order": "spins opposed in half of the Yb1–Yb1 pairs at 3.32 Å, half of the Yb1–Yb2 pairs at 3.83 Å and 2/3 of the Yb2–Yb2 pairs at 4.07 Å", "energy_meV_per_magnetic_atom": -2.4}, {"order": "spins opposed in half of the Yb1–Yb1 pairs at 3.32 Å, 7/12 of the Yb1–Yb2 pairs at 3.83 Å and 5/9 of the Yb2–Yb2 pairs at 4.07 Å", "energy_meV_per_magnetic_atom": -2.3}, {"order": "spins opposed in all of the Yb1–Yb1 pairs at 3.32 Å, half of the Yb1–Yb2 pairs at 3.83 Å and 2/3 of the Yb2–Yb2 pairs at 4.07 Å", "energy_meV_per_magnetic_atom": -2.2}, {"order": "spins opposed in none of the Yb1–Yb1 pairs at 3.32 Å, all of the Yb1–Yb2 pairs at 3.83 Å and none of the Yb2–Yb2 pairs at 4.07 Å", "energy_meV_per_magnetic_atom": 0}]}, "structure": {"cell": {"a": 9.136, "c": 6.646}, "sites": [["Yb", "4d", "1/3", "2/3", 0], ["Yb", "6g", 0.2568, 0, 0.25], ["Cu", "2b", 0, 0, 0], ["Sn", "6g", 0.606, 0, 0.25]], "relaxed_in": "r²SCAN", "starting_structure": "a calculated one from the Materials Project"}, "ground_state": {"method": "r²SCAN", "program": "dft", "energy_above_hull_meV_per_atom": 43}, "notes_on_the_results": {"notes": ["By their coarse meshes of k-points, the list's energies can be several meV off.", "The magnetic order is undecided, since the lowest states are too close to rank with confidence. One of them has a net moment of 0.6 μB per formula unit, and the values are for another. Spins are opposed in half of the Yb1–Yb1 pairs at 3.32 Å and in 3/4 of the Yb1–Yb2 pairs at 3.83 Å. DFT often gives a metal weak moments that the real one lacks, so this one's may not be real.", "This is the lowest state found from 51 collinear starts. The list's distances and energies, per Yb, are from rougher runs with fewer k-points, on the structure relaxed from parallel spins. With the full k-points, and relaxed only where that promised a gain, this state lies 2.2 meV per Yb below the state that parallel spins led to. Relaxing this order promised next to no gain, so its structure is the one to which the parallel start relaxed. Some spins of a parallel start turned over by themselves, so there is no relaxed parallel state to compare with. The list leaves out further states, from −2.2 up.", "Spin–orbit coupling takes the ground state's density of states at the Fermi level from 2.16 to 4.37 per eV per atom. So large a change may come from a sharp peak, and is then unreliable."]}}